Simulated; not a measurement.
{"formula": "Ti4MoC4", "space_group": "I4/m", "property": "surface energy and work function", "of": {"face": "(1 1 0)", "terminations": ["TiC, with C at 0.94 Å beneath it as cut", "Mo, with TiC at 0.97 Å beneath it as cut"]}, "method": {"name": "r²SCAN on a slab", "program": "dft", "known_error": "In our r²SCAN tests, work functions were 0.2 eV too low on average and up to 0.7 (37 faces of 16 crystals), and five elements' mean surface energies within 21% of measurement; compounds' are untested."}, "notes": ["The surface stress is rough: in our test on one face of a metal, it went from 0.8 to 1.9 N/m with the mesh and the thickness.", "The cut breaks 28.7 Ti–Mo (2.95 to 3.12 Å), 19.1 Ti–Ti (3.01 to 3.17 Å), 9.6 Mo–C (2.13 Å) and 9.6 Ti–C (2.13 Å) bonds per nm², for the two new faces together.", "The slab's two sides differ, so its energy and stress are their means, and any pair of numbers is in the order of the terminations.", "The slab is bare and stoichiometric. A learned potential (PET-OMat) chose its cut and starting positions, from which r²SCAN relaxed it, with its middle held. A reconstruction may have been missed, and no other thickness was tried."], "structure": {"cell": {"a": 6.803, "c": 4.342}, "sites": [["Ti", "8h", 0.189, 0.3909, 0], ["Mo", "2a", 0, 0, 0], ["C", "8h", 0.0979, 0.7023, 0]], "relaxed_in": "r²SCAN", "starting_structure": "a calculated one from the Alexandria database", "slab": {"atoms": 27, "thickness_A": 14.4, "surface_cell": {"a": 4.34, "b": 5.28, "gamma": 65.7}}}, "values": {"mean_surface_energy_J_per_m2": 2.92, "work_function_eV": [3.93, 3.15], "mean_tensile_surface_stress_averaged_over_directions_N_per_m": 0.9, "outer_atoms_move_out_from_slab_middle_A": [{"C": -0.03, "Ti": -0.08}, {"Mo": -0.22}]}, "ground_state": {"method": "r²SCAN", "program": "dft", "energy_above_hull_meV_per_atom": 66, "magnetic_order": "none"}, "notes_on_the_results": {"notes": ["Another cut of this face gives 2.93 J/m²."]}, "run_times": {"this_property": ["The learned potential PET-OMat, first guess at the structure, which DFT may not use (9 atoms): 11 s on 4 vCPUs (AMD EPYC).", "The learned potential PET-OMat, screening and relaxations of candidate slabs, 3 runs (at most 112 atoms): from 38 s (1 face) to 2.8 min (14 faces) on 16 vCPUs (AMD EPYC), summing to 4.5 min.", "r²SCAN relaxation in a fixed cell (45 atoms, 36 k-points, cell with vacuum, 7 steps): 63 s on 4 vCPUs (Intel Xeon 6975P-C).", "r²SCAN relaxation in a fixed cell, 3 runs (cell with vacuum): from 31 s (27 atoms, 49 k-points, 5 steps) to 94 s (54 atoms, 35 k-points, 6 steps) on 16 vCPUs (AMD EPYC), summing to 2.8 min.", "r²SCAN single point, 2 runs: 41 s (9 atoms, 1,920 k-points) and 55 s (45 atoms, 64 k-points, cell with vacuum) on 4 vCPUs.", "r²SCAN single point, 6 runs: from 24 s (9 atoms, 2,178 k-points) to 79 s (54 atoms, 77 k-points, cell with vacuum) on 16 vCPUs (AMD EPYC), summing to 4.5 min.", "Together these used 3.3 vCPU-hours.", "These runs were for 4 cuts of its faces together."]}}